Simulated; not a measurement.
{"property": "core-level binding energies and their shifts (XPS)", "surface": "Mo(110), with half a layer of O in threefold hollows (2×1)", "species": "EtCOOH (propionic acid), adsorbed whole. 1 of its O is bonded to 2 Mo of the surface. It donates 1 hydrogen bond.", "structure_from": "r²SCAN+rVV10 in our DFT code relaxed it, after a search with a learned potential. It's the lowest structure found in which the adsorbate stays whole, and its reactions, which may lead lower, weren't searched for. In that functional it lies at -1.54 eV from the clean slab and the free adsorbate.", "series": ["Core levels after adsorption of the carboxylic acids, RCOOH, on Mo(110), with half a layer of O in threefold hollows (2×1), changing the group R", "Core levels after adsorption of ethyl compounds, EtX, on Mo(110), with half a layer of O in threefold hollows (2×1), changing the head group X", "Core levels after adsorption of EtCOOH on metals with adsorbed O, changing the metal, with its usual cover of O", "Core levels after adsorption of EtCOOH on the metals, nitrides and oxides that meet in selective deposition, changing the surface"], "slab": "The slab was cut from the bulk crystal, with 4 atomic layers. The lowest 2 are held at the bulk's places. Here its cell has 64 Mo, 10 O, 3 C and 6 H in all, on 1.12 nm², which makes 0.89 of the added species per nm². The pattern of O is borrowed from W(110).", "definition": "A binding energy is the energy that takes one electron out of that atom's core shell, with the other electrons relaxed and the nuclei held, as in the main line of an X-ray photoelectron spectrum (XPS). It counts from the Fermi level. For a shift from a gas, the clean face's work function is added. A shift is this line less the other, so that a positive one is a higher binding energy. Its initial-state part is the change in the depth of the shell's Kohn–Sham level without a hole, and its final-state part is the rest, which is negative where the hole is better screened. Satellites, multiplets and vibrations are left out.", "method": "Plane-wave PAW DFT in VASP 6.6.1, in r²SCAN, RPBE and PBEsol, all on that one structure, with a cutoff of 450 eV, real-space projectors, Gaussian smearing of 0.15 eV, a Γ-centred 3×3 mesh, and the Coulomb kernel cut off across the vacuum. The PAW files are Mo_sv, O, C and H. Each energy is the difference of two self-consistent total energies, with and without the hole (ΔSCF). The hole is spherical and has no spin, and the rest of the core is frozen. The runs have no spin. The electron goes to the Fermi level. Our own classical correction, for a charge and its mirror image with the calculated dipole, takes out the repulsion of the hole's periodic images. Charges are Bader's, from critic2, and count the hole's own. They're only a rough guide to a shift, since a hole makes its atom's basin swell, and the border between two atoms of one element moves easily. So a species' gain of Bader electrons overstates what the hole draws from the slab, most of all where its atom is bonded to the surface. A bond here is a distance within about 0.4 Å of the sum of two covalent radii.", "scale": "The calculation gives only differences, so each functional is made to match one measured line of each element, which no shift depends on: O 1s at 539.9 eV in H2O gas (as given by Ozaki et al., 2016); C 1s at 290.84 eV in CH4 gas (as given by Wang and Chong, 2025); Mo 3d5/2 at 227.9 eV from the Fermi level in molybdenum (as given by the X-Ray Data Booklet).", "known_errors": "Our lab check was on faces of metals, clean and with atoms or small molecules. r²SCAN missed 19 measured shifts of the substrate's own top atoms by 0.07 eV on average, or 20% of their mean size (RPBE by 0.06 eV and PBEsol by 0.06 eV), and by 0.1 at most, and had the right sign in 15 of the 15 of 0.2 eV or more. It missed 34 binding energies by 0.20 eV on average, or 0.05% (RPBE by 0.26 eV and PBEsol by 0.27 eV), and by 0.7 at most. In a change of those from one species or surface to another it missed by 0.29 eV, or 23% of the changes' mean size. That met our own marks. It had no case like this one, with such a species on this sort of substrate, so these values' errors may be larger. On the molecules by which we chose the PAW files, r²SCAN's shifts differed on average from those of all-electron PySCF, whose whole core relaxes, by 0.03 eV for O (2%; 8 molecules; 0.05 eV in the final-state part alone), 0.05 eV for C (1%; 10 molecules; 0.03 eV in the final-state part alone) and 0.17 eV for Mo (3%; 4 molecules; 0.04 eV in the final-state part alone). In tests on Al, Cu or Ru, a line moved by 0.02 eV on average and 0.07 at most with the holes twice as far apart, at the same coverage (6 holes, in PBEsol); by 0.01 eV on average and 0.02 at most with a finer k-mesh (6 holes, in PBEsol); by 0.04 eV on average and 0.14 at most with a cutoff of 600 eV and exact projectors (6 holes, in r²SCAN). At the top of a tall species the holes' distance moved one by 0.11 eV. No thicker slab of a metal was tested. No shift of a surface species from a free molecule was checked against measurements, and such a one also has the error of the face's vacuum level. The lines are for this coverage, and include the field of the species in the other cells. In three PBEsol tests outside metals, a quarter of the coverage moved a line by 0.14 to 0.37 eV, or 14 to 27% of the species' change to the vacuum level. A line also depends on its structure: bonds 0.02 Å shorter moved one molecule's Hf 4f by 0.22 eV.", "substrate": {"about": "Its own lines are of a hole in a supercell of 64 atoms of the bulk crystal, at the slab's calculated lattice. The scales' crystals have lattices of their own, so even a pure metal's line can differ a little from the one that sets its scale.", "binding_energy_eV": {"Mo 3d5/2": {"r²SCAN": 227.9, "RPBE": 227.9, "PBEsol": 227.9}}, "clean_face's_work_function_eV": {"r²SCAN": 5.09, "RPBE": 4.9, "PBEsol": 5.16}, "work_function_with_the_species_in_r²SCAN_eV": 4.15}, "lines": [{"line": "O 1s", "atom": "O1", "which_is": "O in EtCOOH, bonded to C, and to 2 Mo of the surface", "atoms_like_it_with_itself": 1, "bond_lengths_ang": {"C": [1.26], "surface Mo": [2.18, 2.31]}, "height_over_the_clean_face's_outermost_heavy_atom_ang": 0.7, "binding_energy_eV": {"r²SCAN": 532.91, "RPBE": 532.78, "PBEsol": 532.94}, "shifts": [{"from": "free EtCOOH's O bonded to C", "eV": {"r²SCAN": -0.06, "RPBE": -0.27, "PBEsol": -0.03}, "initial-state_part_in_r²SCAN_eV": 3.08, "final-state_part_in_r²SCAN_eV": -3.14}], "in_r²SCAN": {"bader_charge_without_and_with_the_hole_e": [-1.27, -0.79], "species'_gain_of_bader_electrons_with_the_hole": 0.58, "correction_for_the_hole's_images_already_included_eV": -0.01}}, {"line": "C 1s", "atom": "C2", "which_is": "C in EtCOOH, bonded to 2 O and C", "atoms_like_it_with_itself": 1, "bond_lengths_ang": {"O": [1.26, 1.29], "C": [1.48]}, "height_over_the_clean_face's_outermost_heavy_atom_ang": 1.9, "binding_energy_eV": {"r²SCAN": 287.55, "RPBE": 287.32, "PBEsol": 287.48}, "shifts": [{"from": "free EtCOOH's C bonded to 2 O and C", "eV": {"r²SCAN": -2.32, "RPBE": -2.45, "PBEsol": -2.23}, "initial-state_part_in_r²SCAN_eV": 2.23, "final-state_part_in_r²SCAN_eV": -4.55}], "in_r²SCAN": {"bader_charge_without_and_with_the_hole_e": [1.51, 0.32], "species'_gain_of_bader_electrons_with_the_hole": 1.03, "correction_for_the_hole's_images_already_included_eV": 0.0}}, {"line": "O 1s", "atom": "O3", "which_is": "O in EtCOOH, bonded to H and C", "atoms_like_it_with_itself": 1, "bond_lengths_ang": {"H": [1.04], "C": [1.29]}, "hydrogen_bonds": ["donated to O, 1.50 Å from the H"], "height_over_the_clean_face's_outermost_heavy_atom_ang": 2.3, "binding_energy_eV": {"r²SCAN": 533.41, "RPBE": 533.31, "PBEsol": 533.34}, "shifts": [{"from": "free EtCOOH's O bonded to H and C", "eV": {"r²SCAN": -1.5, "RPBE": -1.67, "PBEsol": -1.51}, "initial-state_part_in_r²SCAN_eV": 1.48, "final-state_part_in_r²SCAN_eV": -2.98}], "in_r²SCAN": {"bader_charge_without_and_with_the_hole_e": [-1.21, -0.75], "species'_gain_of_bader_electrons_with_the_hole": 0.64, "correction_for_the_hole's_images_already_included_eV": -0.03}}, {"line": "C 1s", "atom": "C4", "which_is": "C in EtCOOH, bonded to 2 H and 2 C", "atoms_like_it_with_itself": 1, "bond_lengths_ang": {"H": [1.09, 1.09], "C": [1.48, 1.54]}, "height_over_the_clean_face's_outermost_heavy_atom_ang": 2.8, "binding_energy_eV": {"r²SCAN": 285.83, "RPBE": 285.82, "PBEsol": 285.75}, "shifts": [{"from": "free EtCOOH's C bonded to 2 H and 2 C", "eV": {"r²SCAN": -0.51, "RPBE": -0.63, "PBEsol": -0.55}, "initial-state_part_in_r²SCAN_eV": 1.32, "final-state_part_in_r²SCAN_eV": -1.83}], "in_r²SCAN": {"bader_charge_without_and_with_the_hole_e": [0.07, -1.08], "species'_gain_of_bader_electrons_with_the_hole": 0.49, "correction_for_the_hole's_images_already_included_eV": -0.15}}, {"line": "C 1s", "atom": "C5", "which_is": "C in EtCOOH, bonded to 3 H and C", "atoms_like_it_with_itself": 1, "bond_lengths_ang": {"H": [1.09, 1.09, 1.09], "C": [1.54]}, "height_over_the_clean_face's_outermost_heavy_atom_ang": 2.8, "binding_energy_eV": {"r²SCAN": 285.29, "RPBE": 285.31, "PBEsol": 285.19}, "shifts": [{"from": "free EtCOOH's C bonded to 3 H and C", "eV": {"r²SCAN": -0.55, "RPBE": -0.67, "PBEsol": -0.6}, "initial-state_part_in_r²SCAN_eV": 1.37, "final-state_part_in_r²SCAN_eV": -1.92}], "in_r²SCAN": {"bader_charge_without_and_with_the_hole_e": [0.01, -1.08], "species'_gain_of_bader_electrons_with_the_hole": 0.43, "correction_for_the_hole's_images_already_included_eV": -0.17}}, {"line": "Mo 3d5/2", "atom": "Mo6", "which_is": "surface Mo bonded to O and 10 Mo, and to O of the species", "atoms_like_it_with_itself": 1, "bond_lengths_ang": {"O": [2.11], "Mo": "2.62 to 3.17", "species O": [2.18]}, "height_over_the_clean_face's_outermost_heavy_atom_ang": -1.1, "binding_energy_eV": {"r²SCAN": 228.19, "RPBE": 228.15, "PBEsol": 228.15}, "shifts": [{"from": "the substrate's own line", "eV": {"r²SCAN": 0.3, "RPBE": 0.25, "PBEsol": 0.26}, "initial-state_part_in_r²SCAN_eV": 0.43, "final-state_part_in_r²SCAN_eV": -0.13}], "in_r²SCAN": {"bader_charge_without_and_with_the_hole_e": [0.52, 0.09], "correction_for_the_hole's_images_already_included_eV": 0.0}}, {"line": "Mo 3d5/2", "atom": "Mo7", "which_is": "surface Mo bonded to 2 O and 10 Mo, and to O of the species", "atoms_like_it_with_itself": 1, "bond_lengths_ang": {"O": [2.04, 2.08], "Mo": "2.62 to 3.19", "species O": [2.31]}, "height_over_the_clean_face's_outermost_heavy_atom_ang": -1.1, "binding_energy_eV": {"r²SCAN": 228.4, "RPBE": 228.36, "PBEsol": 228.36}, "shifts": [{"from": "the substrate's own line", "eV": {"r²SCAN": 0.51, "RPBE": 0.46, "PBEsol": 0.46}, "initial-state_part_in_r²SCAN_eV": 0.6, "final-state_part_in_r²SCAN_eV": -0.09}], "in_r²SCAN": {"bader_charge_without_and_with_the_hole_e": [0.76, 0.3], "correction_for_the_hole's_images_already_included_eV": 0.0}}], "agreement_of_the_functionals": {"shifts_whose_sign_they_agree_on": 6, "shifts_whose_sign_they_disagree_on": 0, "other_shifts_within_0.1_eV_of_zero_in_one_or_more": 1, "their_mean_span": "0.14 eV, or 17% of the shifts' mean size"}, "clean_face's_top_atoms'_binding_energies_in_r²SCAN_eV": ["O bonded to 3 Mo, 0.0 Å deep: 530.12", "Mo bonded to 2 O and 10 Mo, 1.1 Å deep: 228.29", "Mo bonded to O and 10 Mo, 1.2 Å deep: 228.05", "Mo bonded to 14 Mo, 3.4 Å deep: 228.01"], "structure": {"about": "In Å, with z along the outward normal. The atoms with lines are numbered, and the rest of the species and the slab's nearest atoms follow.", "cell_ang": [[10.891, 0.0, 0.0], [-3.63, 10.268, 0.0], [0.0, 0.0, 22.0]], "atoms": ["O1 0.00 0.00 0.00", "C2 0.20 0.42 1.17", "O3 1.38 0.75 1.56", "C4 -0.93 0.61 2.11", "C5 -1.33 2.10 2.13", "Mo6 1.18 -0.26 -1.81", "Mo7 -1.43 -0.29 -1.79", "H -2.16 2.24 2.83", "H -0.49 2.73 2.44", "H -1.67 2.43 1.15", "H -0.62 0.30 3.11", "H -1.77 0.00 1.78", "H 2.03 0.71 0.75", "O 2.66 0.64 -0.60", "O -2.87 0.64 -0.68", "O -1.97 -1.97 -0.69", "Mo 2.07 -2.75 -1.87", "Mo -2.35 2.26 -1.83", "Mo 0.35 -1.55 -4.07", "Mo 2.19 1.01 -4.01", "Mo -2.37 -1.57 -4.03", "Mo -0.54 -2.89 -1.82", "Mo -0.55 1.00 -4.06", "Mo 0.26 2.42 -1.93", "Mo 4.02 -0.31 -1.81", "Mo -4.28 -0.19 -1.88", "O 1.69 3.18 -0.69", "O -3.77 3.20 -0.69", "O 3.51 -1.94 -0.68", "Mo -3.37 -2.76 -1.89", "Mo 3.08 -1.55 -4.02", "Mo -3.26 1.00 -4.03", "Mo 3.11 2.25 -1.82"]}, "run_times": ["the ground state of a slab in VASP, in PBEsol and then RPBE and then r²SCAN (83 atoms): 3,070 s on 16 vCPUs (AMD EPYC).", "a core hole of a slab in VASP, in PBEsol and then RPBE and then r²SCAN, 7 runs (83 atoms): 2,086 to 5,097 s each on 16 vCPUs (AMD EPYC, Intel Xeon)."]}